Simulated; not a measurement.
{"formula": "Nb3Zn3C", "space_group": "Fd-3m", "property": "electric field gradients and quadrupole couplings", "method": {"name": "r²SCAN", "program": "dft", "known_error": "In our tests on 74 crystals, 83 quadrupole couplings of various elements lay typically 10% from the measured ones, and within 25% four times in five, though small ones can be far off."}, "notes": ["The gradients are for atoms at rest. Vzz is the tensor's principal value of largest size. A coupling is the size of eQVzz/h, for the isotope's tabulated quadrupole moment Q (Stone, IAEA, INDC(NDS)-0833, 2021). A site's number counts its element's sites in the structure's order."], "caution": "Some of these results are doubtful; see the notes after them.", "values": {"sites": {"Nb": {"Vzz_1e21_V_per_m2": -14.1, "asymmetry": 0.11, "Vzz_axis": "along ⟨110⟩", "isotope": "93Nb", "quadrupole_coupling_size_MHz": 109, "highest_NQR_line_MHz": 18.2}, "Zn1": {"Vzz_1e21_V_per_m2": 0.47, "asymmetry": 0.0, "isotope": "67Zn", "quadrupole_coupling_size_MHz": 1.39, "highest_NQR_line_MHz": 0.416}, "Zn2": {"Vzz_1e21_V_per_m2": -0.93, "asymmetry": 0.0, "isotope": "67Zn", "quadrupole_coupling_size_MHz": 2.75, "highest_NQR_line_MHz": 0.826}, "C": {"Vzz_1e21_V_per_m2": -0.18, "asymmetry": 0.0}}}, "structure": {"origin_choice": 2, "cell": {"a": 11.72}, "sites": [["Nb", "48f", 0.4445, 0.125, 0.125], ["Zn", "16c", 0, 0, 0], ["Zn", "32e", 0.2067, 0.2067, 0.2067], ["C", "16d", 0.5, 0.5, 0.5]], "relaxed_in": "r²SCAN", "starting_structure": "a calculated one from the Alexandria database"}, "ground_state": {"method": "r²SCAN", "program": "dft", "energy_above_hull_meV_per_atom": 0, "magnetic_order": "none"}, "notes_on_the_results": {"notes": ["Among the atoms of Nb, Vzz lies along 6 different directions.", "By Löwdin's projections, Nb's d orbitals hold 4.41 electrons, and dxy + dx²−y² − (dxz + dyz)/2 − dz² is +0.08, with z along the axis of Vzz. These counts move charge from anions to cations, so they compare only between sites with like neighbours, and to about 0.03 electron. A positive imbalance makes Vzz more positive, but uneven p orbitals, which aren't counted, often outweigh it.", "At Zn1, Zn2 and C, a coarser mesh of k-points may change the gradient by up to a quarter, or by 0.04 × 10²¹ V/m² where it is small."]}, "run_times": {"this_property": ["r²SCAN single point with electric field gradients (28 atoms, 7×7×7 k-mesh): 17 s on 16 vCPUs (Intel Xeon).", "r²SCAN single point with electric field gradients (28 atoms, 5×5×5 k-mesh): 23 s on 4 vCPUs (Intel Xeon).", "r²SCAN single point (28 atoms, 6×6×6 k-mesh): 51 s on 4 vCPUs (Intel Xeon).", "Together these used 9.5 vCPU-minutes."]}}